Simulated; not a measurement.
{"guest": "S", "face": "CoSi₂(110)", "about": "S in place of Si, from the face inwards. That bears on whether it gathers at the face of a growing film of CoSi2, or is buried in it. The face was cut from the crystal with a = 5.35 Å, with Co and Si outermost.", "method": "Plane-wave PAW DFT in VASP 6.6.1, with its usual datasets at 450 eV. rev-vdW-DF2 made the structures, from the proposals of the learned potential PET-MAD. RPBE, BEEF-vdW and r²SCAN+rVV10 are single points on those, with all lengths scaled to each one's own lattice. The face is an ideal one, in a small cell with no other defect, and energies are electronic unless they say otherwise. The slab is Co24Si48, 9.5 Å thick with its lowest 24 atoms held, in a cell of 0.81 nm² by 23 Å. Its k-mesh is 2×2 shifted for structures and 4×4 shifted for energies, which are extrapolated from a Gaussian smearing of 0.2 eV, and have a dipole correction. The slab's runs have no spin, and each state was tested for a magnet from one start in rev-vdW-DF2. Against rev-vdW-DF2's, lengths are +0.7% in RPBE, +0.2% in BEEF-vdW, -0.7% in r²SCAN+rVV10. The guest is counted from H2S less H2, in the gas, and the atom that it replaces from solid Si, which needn't be in equilibrium with this compound.", "search": "One Si atom was replaced in each of 3 of its planes. At each site, PET-MAD relaxed 32 starts up to 1.5 Å off the site, and DFT the lowest one or two that stayed within 2.4 Å of it and left the other atoms on theirs. Any structure in which whole planes of the film had slid was set aside, even if lower, since these values are for the unfaulted film. The guest may be lower between the atoms, on top of the face, or where a neighbour has filled the site, none of which is sought here, and nor is any barrier.", "known_errors": ["Our check against measurements, mostly quoted ones, had only lone atoms in pure metals, with no halogen and only two on a lattice site. It added the interstitials' zero-point energies. For the deepest H's energy against the enthalpy of solution in the bulk, in 14 cases (H), rev-vdW-DF2 was off by a mean 0.11 eV (24% of their mean size), and by 21% in the changes between them, which met our mark. The first figure is 42% in RPBE, 52% in BEEF-vdW and 23% in r²SCAN+rVV10. For the face's state against the deepest, beside the enthalpy of segregation, in 15 cases (C, S, Si and H), rev-vdW-DF2 was off by a mean 0.29 eV (23% of their mean size), and by 56% in the changes between them, which missed our mark. The first figure is 25% in RPBE, 25% in BEEF-vdW and 30% in r²SCAN+rVV10. Those on a lattice site were off by 0.70 eV (50%) and 0.75 eV (79%), against measurements that we had marked beforehand as weak.", "In random samples, the differences between a case's states and tops moved by a mean 0.01 eV (1% of their mean size) and at most 0.10 eV, in 174 cases, with two more k-points each way in rev-vdW-DF2. Lone atoms' formation energies then moved by a mean 0.01 eV (1% of their mean size) and at most 0.14 eV, in 171 cases. The Bader charges' grid wasn't tested.", "Our DFT code, a second code with its own datasets, differed on the energies between states and tops by a mean 0.02 eV (1% of their mean size) and at most 0.14 eV, in 122 cases, and in r²SCAN+rVV10 by a mean 0.02 eV (1% of their mean size) and at most 0.15 eV, in 122 cases. It didn't repeat the formation energies.", "On lattice sites, a larger slab moved those differences in rev-vdW-DF2 by a mean 0.11 eV (13% of their mean size) and at most 0.53 eV, in 18 cases, and the formation energies by a mean 0.09 eV (5% of their mean size) and at most 0.59 eV, in 20 cases.", "Between the atoms, a larger slab moved those differences in rev-vdW-DF2 by a mean 0.08 eV (4% of their mean size) and at most 0.37 eV, in 9 cases, and the formation energies by a mean 0.05 eV (4% of their mean size) and at most 0.20 eV, in 9 cases.", "With three times the starts, on the same potential, 1 of 119 states and 1 of 15 tops were new or over 0.05 eV lower."], "sites": [{"site_under_the_outermost_atoms_Å": 0.0, "the_guest_lies": "in the site", "formation_energy_eV": {"rev-vdW-DF2": -0.64, "RPBE": -0.11, "BEEF-vdW": -0.5, "r²SCAN+rVV10": -0.6, "range": "0.53 eV, 115% of their mean size", "signs": "agree"}, "energy_over_that_at_3.8_Å_eV": {"rev-vdW-DF2": -1.39, "RPBE": -1.46, "BEEF-vdW": -1.51, "r²SCAN+rVV10": -1.52, "range": "0.13 eV, 9% of their mean size", "signs": "agree"}, "in_rev-vdW-DF2": {"move_off_the_site_Å": 0.4, "height_over_the_clean_face's_outermost_atoms_Å": 0.26, "nearest_neighbours_Å": {"Co": [2.33, 2.35, 2.35], "Si": [2.43]}, "bader_charge_e": -0.68, "largest_move_of_a_film_atom_Å": 0.17, "it_and_its_neighbours_Å": "S 0.00 0.00 0.26; Co -0.57 -0.81 -1.85; Co 2.32 0.14 -0.04; Co -0.64 2.24 -0.04; Si -1.39 -1.97 -0.01"}}, {"site_under_the_outermost_atoms_Å": 1.9, "the_guest_lies": "in the site", "formation_energy_eV": {"rev-vdW-DF2": 0.82, "RPBE": 1.5, "BEEF-vdW": 1.14, "r²SCAN+rVV10": 1.06, "range": "0.68 eV, 60% of their mean size", "signs": "agree"}, "energy_over_that_at_3.8_Å_eV": {"rev-vdW-DF2": 0.08, "RPBE": 0.15, "BEEF-vdW": 0.13, "r²SCAN+rVV10": 0.14, "range": "0.07 eV, 56% of their mean size", "signs": "agree"}, "in_rev-vdW-DF2": {"move_off_the_site_Å": 0.03, "height_over_the_clean_face's_outermost_atoms_Å": -1.88, "nearest_neighbours_Å": {"Co": [2.15, 2.2, 2.2, 2.22]}, "bader_charge_e": -0.51, "largest_move_of_a_film_atom_Å": 0.22, "it_and_its_neighbours_Å": "S 0.00 0.00 -1.88; Co -0.72 -1.02 -0.13; Co -0.73 2.08 -1.94; Co 2.20 0.00 -1.94; Co -0.72 -1.03 -3.72"}}, {"site_under_the_outermost_atoms_Å": 3.8, "the_guest_lies": "in the site", "formation_energy_eV": {"rev-vdW-DF2": 0.75, "RPBE": 1.36, "BEEF-vdW": 1.01, "r²SCAN+rVV10": 0.92, "range": "0.61 eV, 60% of their mean size", "signs": "agree"}, "in_rev-vdW-DF2": {"move_off_the_site_Å": 0.07, "height_over_the_clean_face's_outermost_atoms_Å": -3.85, "nearest_neighbours_Å": {"Co": [2.18, 2.21, 2.22, 2.22]}, "bader_charge_e": -0.55, "largest_move_of_a_film_atom_Å": 0.14, "it_and_its_neighbours_Å": "S 0.00 0.00 -3.85; Co -0.72 -1.02 -2.06; Co -0.74 -1.04 -5.66; Co -0.72 2.10 -3.78; Co 2.22 0.02 -3.78"}}], "run_times": ["rev-vdW-DF2 single points on a crystal at several volumes in VASP, 2 runs (2 to 3 atoms): 390 to 395 s each on 16 vCPUs (AMD EPYC).", "RPBE single points on a crystal at several volumes in VASP, 2 runs (2 to 3 atoms): 23 to 37 s each on 16 vCPUs (AMD EPYC).", "BEEF-vdW single points on a crystal at several volumes in VASP, 2 runs (2 to 3 atoms): 395 to 445 s each on 16 vCPUs (AMD EPYC).", "r²SCAN+rVV10 single points on a crystal at several volumes in VASP, 2 runs (2 to 3 atoms): 148 to 367 s each on 16 vCPUs (AMD EPYC).", "a search with the learned potential PET-MAD, 4 runs (72 atoms): 59 to 100 s each on 16 vCPUs (AMD EPYC, Intel Xeon).", "rev-vdW-DF2 relaxation of a slab in VASP, with the learned potential PET-MAD choosing the steps, 5 runs (72 atoms): 403 to 459 s each on 16 vCPUs (AMD EPYC, Intel Xeon).", "rev-vdW-DF2 single point on a slab in VASP, with Bader's charges by critic2, 4 runs (72 atoms): 635 to 680 s each on 16 vCPUs (AMD EPYC).", "RPBE, BEEF-vdW and r²SCAN+rVV10 single points on a slab in VASP, 4 runs (72 atoms): 1,965 to 3,606 s each on 16 vCPUs (AMD EPYC, Intel Xeon).", "rev-vdW-DF2 test for spin in VASP, 4 runs (72 atoms): 926 to 1,066 s each on 16 vCPUs (AMD EPYC, Intel Xeon).", "rev-vdW-DF2 relaxation of a molecule, and its single points in four functionals, in VASP, 2 runs (2 to 3 atoms): 132 to 206 s each on 16 vCPUs (AMD EPYC)."]}